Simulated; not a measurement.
{"formula": "Ca8AuGa2", "space_group": "C2/m", "property": "electric field gradients and quadrupole couplings", "method": {"name": "r²SCAN", "program": "dft", "known_error": "These runs use's own PAW data, which differ from the ground state's."}, "notes": ["The gradients are for atoms at rest. Vzz is the tensor's principal value of largest size. A coupling is the size of eQVzz/h, for the isotope's tabulated quadrupole moment Q (Stone, IAEA, INDC(NDS)-0833, 2021). A site's number counts its element's sites in the structure's order.", "Spin–orbit coupling is left out, which can move the gradients at and beside Au. In our tests it moved some heavy elements' by next to nothing, and Bi's in Bi₂Se₃ by over half."], "caution": "Some of these results are doubtful; see the notes after them.", "structure": {"cell": {"a": 18.742, "b": 5.203, "c": 7.247, "beta": 107.98}, "sites": [["Ca", "4i", 0.0962, 0, 0.4412], ["Ca", "4i", 0.1648, 0, 0.9605], ["Ca", "4i", 0.2929, 0, 0.6888], ["Ca", "4i", 0.4687, 0, 0.2044], ["Au", "2a", 0, 0, 0], ["Ga", "4i", 0.317, 0, 0.2924]], "relaxed_in": "r²SCAN", "starting_structure": "a calculated one from the Alexandria database"}, "values": {"sites": {"Ca1": {"Vzz_1e21_V_per_m2": 2.2, "asymmetry": 0.93, "isotope": "43Ca", "quadrupole_coupling_size_MHz": 2.17, "highest_NQR_line_MHz": 0.421}, "Ca2": {"Vzz_1e21_V_per_m2": -0.99, "asymmetry": 0.23, "isotope": "43Ca", "quadrupole_coupling_size_MHz": 0.98, "highest_NQR_line_MHz": 0.209}, "Ca3": {"Vzz_1e21_V_per_m2": 1.02, "asymmetry": 0.46, "isotope": "43Ca", "quadrupole_coupling_size_MHz": 1.01, "highest_NQR_line_MHz": 0.211}, "Ca4": {"Vzz_1e21_V_per_m2": 1.98, "asymmetry": 0.43, "isotope": "43Ca", "quadrupole_coupling_size_MHz": 1.95, "highest_NQR_line_MHz": 0.41}, "Au": {"Vzz_1e21_V_per_m2": 10.7, "asymmetry": 0.47, "Vzz_axis": "along b", "isotope": "197Au", "quadrupole_coupling_size_MHz": 142, "highest_NQR_line_MHz": 73.7}, "Ga": {"Vzz_1e21_V_per_m2": -5.02, "asymmetry": 0.58, "isotope": "69Ga", "quadrupole_coupling_size_MHz": 20.8, "highest_NQR_line_MHz": 11.0}}}, "ground_state": {"method": "r²SCAN", "program": "dft", "energy_above_hull_meV_per_atom": 26, "magnetic_order": "none"}, "notes_on_the_results": {"notes": ["By Löwdin's projections in the DFT code, Au's d orbitals hold 9.66 electrons, and dxy + dx²−y² − (dxz + dyz)/2 − dz² is 0.00, with z along the axis of Vzz. These counts move charge from anions to cations, so they compare only between sites with like neighbours, and to about 0.03 electron. A positive imbalance makes Vzz more positive, but uneven p orbitals, which aren't counted, often outweigh it.", "The gradient at Au is less sure than the known error says. Those of linear gold(I) were 11 to 38% too small, and those of square-planar gold(III) up to 1.9 mm/s off, most of all where the measured one is near zero.", "At Ca1, Ca2, Ca3, Ca4 and Ga, a coarser mesh of k-points may change the gradient by up to a quarter, or by 0.04 × 10²¹ V/m² where it is small.", "Where the asymmetry is near 1, Vzz's sign and axis say little."]}, "run_times": {"this_property": ["r²SCAN single point with electric field gradients (11 atoms, 576 k-points): 2.5 min on 4 vCPUs (Intel Xeon).", "r²SCAN single point with electric field gradients on a coarser k-mesh as a check (11 atoms, 315 k-points): 77 s on 4 vCPUs (Intel Xeon).", "r²SCAN single point (11 atoms, 315 k-points): 18 s on 16 vCPUs (AMD EPYC).", "Together these used 20 vCPU-minutes."]}}